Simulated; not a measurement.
{"defect": "a dangling bond on Si, backed by two Si and one O", "passivant": "Sb in place of the Si", "place": "0.8 Å into the Si₀.₇₅Ge₀.₂₅ from interface 2, strained Si₀.₇₅Ge₀.₂₅(001) under SiO₂", "stack": "SiO₂ on strained Si₀.₇₅Ge₀.₂₅(001)", "series": ["one dangling bond's passivants (at H111, a dangling bond on Si, backed by two Si and one O) in a stack of SiO₂ on strained Si₀.₇₅Ge₀.₂₅(001), by the passivant", "Sb in place of the Si on the dangling bonds in a stack of SiO₂ on strained Si₀.₇₅Ge₀.₂₅(001)", "Sb in place of the X (X is the site's own atom), at the dangling bond that H111 leaves in a stack of SiO₂ on Si(001) (model 3), and in stacks of the same bonding, by the channel's share of Ge"], "model": "The clean cell has 208 atoms and is 10.9 × 10.9 Å in the plane. It repeats 18 Å of Si₀.₇₅Ge₀.₂₅ and 12 Å of amorphous SiO₂, with no vacuum. In the plane the Si₀.₇₅Ge₀.₂₅ has r²SCAN's lattice constant of Si (a = 5.444 Å). The alloy is ordered, but its atoms that bond to the film's anions are all Si, and so are those that bear H. Its band edges are those of a 16-atom cell of another order, which in r²SCAN lay within 0.06 eV (about 10% of the gap) of the mean of six random 64-atom ones. The film is one small, fully bonded network of about 2.2 g/cm³, which stands in for the glass. The channel's atoms with one, two and three bonds to O number 2, 5 and 2 at interface 1, and 2, 5 and 0 at interface 2. The cell has the bonds of a model of SiO₂ on Si(001). That is one of 48 networks that were annealed by switching bonds under a model of springs, with six H atoms on chosen sorts of site. The learned potential PET-MAD relaxed the lowest, and r²SCAN chose among eight for a low energy, a clean gap, a small field in the channel and a usual density. The cell was aged until 47 anneals and pushes with PET-MAD proposed nothing that r²SCAN put 0.01 eV lower. r²SCAN then relaxed its atoms and its period. A real interface has many local structures, and this is only one. The disorder of so small a cell leaves a built-in field of about 0.5 V/nm in the film, in HSE06, which shifts its levels with depth. The alloy's order has two planes of pure Si and two of half Ge in turn, which a trend with depth will follow. The three planes beside interface 2 have no Ge.", "method": "Plane-wave PAW DFT in our DFT code, with waves that fade out about a cutoff of 510 eV and end at 561, the one k-point (¼, ¼, ¼) and 0.01 eV of Gaussian smearing. The meta-GGA r²SCAN and the screened hybrid HSE06 each relaxed all the atoms, at a fixed lattice. The learned potential PET-MAD, which knows no charge, relaxed 11 starts of the bare defect and 16 with the passivant, and proposed their forms. Rough neutral single points, and then the relaxed states' orbitals, suggested which charges could be stable with the Fermi level between about -1.6 and 2.5 eV on HSE06's scale below. No charge past ±4 was tried, nor past ±2 in a cell that differs from the clean one only by an O atom or an added H. r²SCAN relaxed the likeliest forms, and any that were built by rule, with the charge +1, 0 or −1 when bare and +2, 0, −1 or −2 with the passivant. HSE06 relaxed the lowest of them, and further starts. Each charge's lowest state was then solved again with a free spin and a search for lower electronic states. A charge counts only if it stays at the defect, and its periodic images are removed by this study's own solution of Komsa and Pasquarello's model for layered dielectrics. The single points are only of the charges that HSE06 holds. So small a cell can't show a shallow level. A layer's band edges are calculated apart, in the same functional on a k-mesh, and lined up by the potential at its inner atoms. They are the bulk material's, and lack a thin layer's confinement, though a monolayer's are those of the lone sheet. A crystal's have r²SCAN's shift from spin–orbit coupling, which nothing else has, and a glass's lie in the tails of its bands. No energy has vibrations or temperature.", "known_errors": "Against 10 measured activation energies of H₂'s reaction with dangling bonds and of the H's loss, with zero-point terms, HSE06 was 0.35 eV off on average (16% of their size). That missed our marks, but beat predicting no change between like cases. The others' mean misses were: HISS 0.36 eV (17%), r²SCAN 0.39 eV (18%). At the Si and Ge of a channel, its barriers counted from H₂ in the gas were on average 0.33 eV too low (21%), and its energies to free an H atom 0.48 eV too high (18%). Some of the measured barriers count from H₂ dissolved in the oxide, which could move that first error by 0.1 eV (6%) either way. Those are all in Si, SiGe, SiC or SiO₂, and no other material's, passivant's or step's energy was checked. r²SCAN's anharmonic X–H stretches were on average 2.6% from 12 measured ones, some of them on free surfaces. That failed our check, as it did no better between like cases than predicting no change. Against 10 measured levels of dangling bonds at Si and SiC under SiO₂, HSE06 was 0.58 eV off on average (28% of the gap). That failed our check, as it did no better between like cases than predicting no change. On Si its +1/0 levels were on average 0.31 eV too low (28%), and its 0/−1 levels 0.13 eV too high (12%). On SiC those of a C adatom over a second-layer C, which may not be the measured centre, were 2.01 eV too high (62%). Against 46 measured levels of main-group defects in bulk crystals, placed in the middle of such stacks' channels, HSE06 gave a value for 43, and was 0.13 eV off on average (7% of the gap). That missed our marks, but beat predicting no change between like cases. Against 24 measured levels of transition metals placed likewise, HSE06 was 0.18 eV off on average (13% of the gap). That passed our check. Against 9 measured levels in insulators, which are less surely assigned, HSE06 gave a value for 7, and was 0.54 eV off on average (8% of the insulator's calculated gap), mostly too low. That missed our marks, but beat predicting no change between like cases. Against 36 measured valence offsets at insulators, HSE06 was 0.73 eV off on average (36% of their size), mostly too low. That missed our marks, but beat predicting no change between like cases. HSE06's isotropic hyperfine couplings were a median of 22% from 9 measured ones. That missed our marks, but beat predicting no change between like cases. A 4×4 k-mesh moved r²SCAN's formation energies of seven defects by up to 0.03 eV (about 1%) in a stack on Si that is 12 Å wide, and a Si vacancy's by 0.18 eV (about 5%) in one of 11 Å. The search for forms had one round unless the method says two, and it can miss a lower one, above all in a glass. After one round, a harder search put some charge over 0.1 eV lower in r²SCAN in 18 of 70 random defects, by 0.55 eV on average (19% of those formation energies) and up to 1.3. After two, a third round did so in 8 of 50 others, by 0.47 eV on average (23% of those formation energies) and up to 1.0. A state with fewer than two unpaired electrons had our DFT code's light search for lower electronic states, and its standard one lowered none of 180 such states. In 139 defects, VASP's r²SCAN levels on the same structures differed by 0.02 eV on average (0.8% of the first layer's HSE06 gap). In 73 cases drawn at random, a wider search from another seed found a passivated form over 0.1 eV lower in r²SCAN for 21, by up to 3.44 eV (74% of its binding energy). In 69 cases, VASP's r²SCAN binding energy on the same structures differed by 0.03 eV on average (0.5%).", "notes": ["Bare: At a level outside the gap of Si₀.₇₅Ge₀.₂₅, one of the two charges would in time give its carrier to those bands. It stays at the defect here, since this thin cell's gap is wider or its own atoms hold it.", "With the passivant: Other charges were tried only in r²SCAN, which gave none that HSE06 took up. This cell can't show a shallow level."], "conventions": "Edges, levels and orbitals count from each functional's own valence edge of Si₀.₇₅Ge₀.₂₅, where that layer comes nearest to the bare defect. A built-in field makes that edge vary with depth, which moves any energy that changes the charge. A binding energy is what it takes to remove the passivant, and a reaction energy is negative where passivation gives energy off. A solid element has its r²SCAN structure, a dense k-mesh, and no spin unless it's Cr, Mn, Fe, Co or Ni. An energy at an edge or at mid-gap has the Fermi level there in Si₀.₇₅Ge₀.₂₅, and each defect in its lowest held charge. Atoms keep their numbers in the clean stack, added ones follow those, and z runs across the layers. Each near atom is at its periodic image nearest the defect, so a bond may cross the cell's edge. An IAO charge is an atom's charge in our DFT code's intrinsic atomic orbitals.", "band_edges_eV": {"HSE06": {"Si₀.₇₅Ge₀.₂₅": {"valence": 0.0, "conduction": 0.91}, "amorphous SiO₂": {"valence": -4.39, "conduction": 3.08}}, "HISS": {"Si₀.₇₅Ge₀.₂₅": {"valence": 0.0, "conduction": 1.17}, "amorphous SiO₂": {"valence": -4.91, "conduction": 3.64}}, "TASK": {"Si₀.₇₅Ge₀.₂₅": {"valence": 0.0, "conduction": 0.84}, "amorphous SiO₂": {"valence": -4.13, "conduction": 4.37}}, "r²SCAN": {"Si₀.₇₅Ge₀.₂₅": {"valence": 0.0, "conduction": 0.57}, "amorphous SiO₂": {"valence": -3.77, "conduction": 2.59}}, "G₀W₀ from HSE06, in the bulk crystal, on HSE06's scale, with no like correction to the defect's levels": {"known_error": "G₀W₀'s edges aren't shown to be better than the hybrids'. It has no vertex terms or vibrations, its gap of Si is 1.41 eV, or 26% over the 1.12 measured at room temperature, and a start from r²SCAN made seven crystals' gaps 6 to 15% narrower.", "Si₀.₇₅Ge₀.₂₅": {"valence": -0.55, "conduction": 0.63}}}, "reaction_energy_at_mid-gap_eV": {"exchanging atoms with rhombohedral Sb and Si": {"HSE06": 0.34, "HISS": 0.4, "r²SCAN": 0.32}}, "effect on the gap of Si₀.₇₅Ge₀.₂₅": {"bare, it has a deep level in the gap; with the passivant, it is neutral across the gap": ["HSE06", "HISS", "r²SCAN"]}, "lowest_held_charges_as_the_Fermi_level_rises_through_that_gap": {"bare": {"HSE06": ["+1", "0"], "HISS": ["+1", "0"], "TASK": ["+1", "0"], "r²SCAN": ["+1", "0"]}, "passivated": {"HSE06": ["0"], "HISS": ["0"], "r²SCAN": ["0"]}}, "charge_transition_levels_eV": {"bare": {"+1/0": {"HSE06": 0.31, "HISS": 0.42, "TASK": 0.11, "r²SCAN": 0.06}, "0/−1": {"HSE06": 1.05, "HISS": 1.46, "TASK": 1.04, "r²SCAN": 0.9}}, "passivated": "No deep level was found."}, "agreement_of_the_functionals": {"all_give_the_reaction_with_the_elements_one_sign": true, "all_give_one_effect_on_the_gap": true}, "bare_at_mid-gap_in_HSE06": [{"charge": "0", "net_spin_moment_mu_B": 1, "atoms": [{"atom": "Si1", "bonds_angstrom": {"O154": 1.634, "Si10": 2.321, "Si9": 2.327}, "bond_angles_degrees": [109.9, 110.3, 117.2], "iao_charge": 0.55, "iao_charge_in_the_clean_stack": 0.69}], "largest_move_of_a_host_atom_angstrom": {"within 5 Å": 0.39, "beyond": 0.07}, "hirshfeld_spins": {"Si1": 0.53}, "hyperfine_couplings_MHz": [{"atom": "Si1", "isotope": "Si-29", "isotropic": -474.5, "principal_values": [-604.9, -411.6, -407.0]}, {"atom": "Si22", "isotope": "Si-29", "isotropic": -43.3, "principal_values": [-53.4, -39.0, -37.5]}, {"atom": "O187", "isotope": "O-17", "isotropic": -42.9, "principal_values": [-51.1, -38.8, -38.7]}, {"atom": "Si9", "isotope": "Si-29", "isotropic": -32.5, "principal_values": [-42.6, -29.0, -25.9]}], "localised_orbitals": [{"eV": -0.06, "spin": "up", "filling": 1.0, "share_on_the_near_atoms": 0.81, "largest_shares": {"Si1": 0.41, "Si9": 0.08, "Si10": 0.07, "O154": 0.06}}], "included_correction_for_periodic_images_eV": 0.0}], "passivated_in_HSE06": [{"charge": "0", "net_spin_moment_mu_B": 0, "atoms": [{"atom": "Sb209", "bonds_angstrom": {"O154": 1.982, "Si9": 2.59, "Si10": 2.592}, "bond_angles_degrees": [92.8, 94.7, 98.7], "iao_charge": 0.61}], "new_bonds_angstrom": {"Si9–Sb209": 2.59, "Si10–Sb209": 2.59, "O154–Sb209": 1.98}, "largest_move_of_a_host_atom_angstrom": {"within 5 Å": 0.27, "beyond": 0.06}, "included_correction_for_periodic_images_eV": 0.0, "near_atoms_angstrom": {"Sb209": [0.0, 0.0, 0.0], "O154": [-1.25, -1.47, -0.45], "Si9": [-1.41, 1.17, 1.83], "Si10": [1.34, -1.47, 1.67], "O187": [2.3, 1.56, -0.77], "Si129": [-2.0, -1.85, -1.82], "O178": [1.1, 1.0, -3.08], "O156": [-2.01, 2.84, -0.72], "Si133": [2.52, 1.21, -2.34], "O189": [-2.61, -0.5, -2.52], "Si6": [-2.94, 2.32, 0.52], "Si4": [2.45, -3.05, 0.32], "Si2": [2.9, 2.68, 0.29], "Si17": [0.02, 2.62, 2.98], "O161": [3.09, -2.32, -1.01], "O199": [-1.03, -2.63, -2.86], "Si18": [2.72, -0.07, 2.98]}}], "charges_tried_and_not_held_with_the_passivant": {"r²SCAN": {"+2": "a hole lay in the stack's own filled states, wholly or in part", "−1": "an electron lay in the stack's own empty states, wholly or in part", "−2": "an electron lay in the stack's own empty states, wholly or in part"}}, "run_times": ["r²SCAN relaxation in our DFT code, 11 runs (207 to 208 atoms): 37 to 151 s each on 16 vCPUs (AMD EPYC).", "search of the defect's forms with the learned potential PET-MAD, 2 runs (207 atoms): 125 to 147 s each on 16 vCPUs (AMD EPYC).", "r²SCAN single point with a search for lower states in our DFT code, 4 runs (207 to 208 atoms): 79 to 110 s each on 16 vCPUs (AMD EPYC).", "r²SCAN rough single points on the proposed forms in our DFT code, 4 runs (207 atoms): 13 to 94 s each on 16 vCPUs (AMD EPYC).", "HSE06 relaxation in our DFT code, 4 runs (207 to 208 atoms): 206 to 392 s each on 16 vCPUs (AMD EPYC).", "HSE06 single point with a search for lower states in our DFT code, 2 runs (207 to 208 atoms): 30 to 34 s each on one H100.", "HSE06 relaxation in our DFT code (207 atoms): 24 s on one H200.", "HSE06 single point with a search for lower states in our DFT code, 3 runs (207 atoms): 31 to 36 s each on one H200.", "HISS single point with a search for lower states in our DFT code, 4 runs (207 to 208 atoms): 46 to 58 s each on one H200.", "TASK single point with a search for lower states in our DFT code, 4 runs (207 to 208 atoms): 87 to 117 s each on 16 vCPUs (AMD EPYC).", "r²SCAN relaxation in our DFT code, 5 runs (207 atoms): 11 to 20 s each on one H100.", "r²SCAN single point with a search for lower states in our DFT code (207 atoms): 11 s on one H100.", "HSE06 relaxation in our DFT code (207 atoms): 17 s on one H100.", "HISS single point with a search for lower states in our DFT code (207 atoms): 47 s on one H100."]}